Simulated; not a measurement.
{"formula": "BSeF", "space_group": "R3m", "property": "refractive index and optical absorption", "method": {"name": "r²SCAN+rVV10 by independent particles, moved to HSE06's gap, without excitons, local fields, phonons or spin–orbit coupling", "program": "dft", "known_error": "In our tests on 54 crystals with direct gaps over 1.2 eV, it missed the refractive index measured below the gap by 3% on average, while Abbe numbers were about a quarter too high, and absorption near the edge was often only half the measured."}, "notes": ["Local fields would lower the index and the absorption most for light polarised perpendicular to its layers. In our tests on four layered semiconductors, that index less the one within the layers was 0.2 to 0.6 too high, so a large birefringence may be half the real one, and a small one many times too small or of the wrong sign.", "The remaining notes are on the crystal's structure and ground state.", "The gap in r²SCAN+rVV10 is typically 20 to 30% too narrow, by our tests."], "caution": "Some of these results are doubtful; see the notes after them.", "structure": {"cell": {"a": 3.276, "c": 15.352}, "sites": [["B", "3a", 0, 0, 0], ["Se", "3a", 0, 0, 0.3932], ["F", "3a", 0, 0, 0.9127]], "relaxed_in": "r²SCAN+rVV10", "starting_structure": "a calculated one from the Alexandria database"}, "values": {"refractive_index_at_long_wavelengths": 2.12, "electronic_permittivity": 4.48, "refractive_index_at_589_nm": 2.18, "refractive_index_at_589_nm_by_polarisation": {"across c": 2.35, "along c": 1.8}, "birefringence_at_long_wavelengths": 0.486, "birefringence_at_589_nm": 0.551, "abbe_number": 23, "onset_of_direct_absorption_at_1_per_μm_eV": 5.1, "onset_above_band_gap_eV": 1.04, "onset_of_direct_absorption_at_10_per_μm_eV": 5.13, "direct_absorption_at_589_nm_per_μm": 0, "efficiency_of_an_ideal_solar_cell_0.5_μm_thick_by_direct_absorption_percent": 0.0}, "ground_state": {"method": "r²SCAN+rVV10", "program": "dft", "energy_above_hull_meV_per_atom": 30, "magnetic_order": "none"}, "notes_on_the_results": {"notes": ["Every transition is moved up by 0.67 eV, which makes the least direct gap 5.10 eV, as in HSE06. The band gap in HSE06 is 4.05 eV, and without phonons nothing is absorbed between the two.", "The transition across r²SCAN+rVV10's least direct gap, at Γ, is allowed: its Kane energy 2|p|²/m is 15.23 eV, as a mean over polarisations (23 across c and 0.00 along c). That is summed over the 2 transitions within about 0.03 eV of the lowest.", "Some polarisation reaches 1 per μm at 5.10 eV, and at 5.79 eV all of them do, a spread of 0.69 eV. By axis, it is first reached at 5.10 eV across c and 5.79 eV along c.", "Up to 12 eV, the mean ε₂, smoothed, has peaks of 19 at 6.1 eV and 4.4 at 11.2 eV.", "Spin–orbit coupling, which is left out, narrows the least direct gap by 0.13 eV, and may move the onsets by as much.", "The onsets share the error of HSE06's gap. In our tests on crystals other than halides to which it gave 4 to 6 eV, HSE06 missed 14 measured band gaps by 0.4 eV on average, nearly always too narrow, and 28 edges of absorption by as much, either way."]}, "run_times": {"this_property": ["HSE06 single point with band energies (3 atoms, 108 k-points, bands at 3 k-points): 6 s on 16 vCPUs (AMD EPYC).", "r²SCAN+rVV10 single point with independent-particle optics, 2 runs (3 atoms, 432 k-points): 6 s (1 k-point for the optics, 7 empty bands) and 23 s (11 empty bands) on 4 vCPUs (AMD EPYC).", "Together these used 3.5 vCPU-minutes."]}}